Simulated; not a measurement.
{"formula": "LaCoAg", "space_group": "C2/m", "property": "orbital make-up of the electronic states", "method": {"name": "r²SCAN, with Löwdin's projections of the states", "program": "our DFT code", "known_error": "In our tests on 61 crystals, our DFT code and VASP agreed within 0.05 eV on a centre and 1 point on a share nine times in ten, but another choice of orbitals often changes a share by 10 to 60% of itself, and typically moves a centre by 0.1 eV, or by 0.3 for an early metal's d and 0.7 for a metal's p."}, "notes": ["Our DFT code projects the states on free atoms' orbitals, made orthogonal by Löwdin's method, and our own script averages over energy, so counts and shares are approximate.", "A shell's centre is the mean energy of the middle 80% of its filled states, over all its element's atoms, and its marks are the means around their 10% and 90% points. Its count includes its share of the bonds, so a formally empty shell has one too.", "Energies are from the Fermi level, and states are counted down to −12 eV, or −17 for La 5d. A shell may have gaps between its marks, so its centre is a mean and needn't be a level. Weight in a distant band can pull a mark far out, and the centre too.", "Densities of states are of both spins, and are converged to about 5%, except beside narrow peaks and in dips. Those at the Fermi level are averaged over about 0.1 eV, so beside a steep edge they take in its tail.", "The rest of the states lies in shells that aren't named, such as most elements' outer s, or in no orbital, as between the atoms. Most metals' empty p shells aren't projected on, so their neighbours' counts and shares take in part of that weight.", "The d shell of La is wide enough to take in part of the neighbours' states, so its weight in the filled states and at the Fermi level can be too high.", "The f shell of La is empty in the free atom, so its count is mixed in from other states, and its weight in the filled states and at the Fermi level depends much on the projection.", "The remaining notes are on the crystal's structure and ground state.", "r²SCAN puts the magnetic metals Cr, Fe and Co too low in energy beside many of their compounds, so one that has been made can seem unstable, most of all where that element is among its competing phases.", "r²SCAN can give a metal moments that are too large, or that the real one lacks, and can choose the wrong order."], "structure": {"cell": {"a": 12.97, "b": 4.138, "c": 4.983, "beta": 102.61}, "sites": [["La", "4i", 0.1232, 0, 0.3218], ["Co", "4i", 0.2277, 0, 0.9155], ["Ag", "4i", 0.4216, 0, 0.219]], "relaxed_in": "r²SCAN", "starting_structure": "a calculated one from the Alexandria database"}, "values": {"filled_shells": {"La 5d": {"electrons_per_atom": 2.4, "centre_eV": -2.05, "lower_mark_eV": -5.0, "upper_mark_eV": -0.4}, "La 4f": {"electrons_per_atom": 0.2, "centre_eV": -1.69, "lower_mark_eV": -4.6, "upper_mark_eV": -0.3}, "Co 3d": {"electrons_per_atom": 7.9, "centre_eV": -1.96, "lower_mark_eV": -3.6, "upper_mark_eV": -0.7}, "Ag 4d": {"electrons_per_atom": 9.7, "centre_eV": -5.11, "lower_mark_eV": -5.5, "upper_mark_eV": -4.3}}, "states_at_the_fermi_level_per_eV_per_atom": 0.55, "mean_states_per_eV_per_atom_in_ranges_from_the_fermi_level": {"−1.5 to 0 eV": 0.96, "−0.3 to 0 eV": 0.52, "0 to 0.3 eV": 0.71, "0 to 1.5 eV": 0.9}, "shares_at_the_fermi_level_percent": {"La 5d": 40, "Co 3d": 31, "La 4f": 4, "Ag 4d": 3, "the rest": 23}, "states_at_the_fermi_level_per_eV_per_atom_of_its_element": {"La 5d": 0.66, "La 4f": 0.061, "Co 3d": 0.52, "Ag 4d": 0.044}}, "ground_state": {"method": "r²SCAN", "program": "our DFT code", "energy_above_hull_meV_per_atom": 134, "magnetic_order": "antiferromagnetic"}, "notes_on_the_results": {"notes": ["Within 1.5 eV of the Fermi level the density of states, per eV and atom and averaged over about 0.1 eV, is highest (1.56) at the lower end of that range. Within 1.5 eV of the Fermi level it is lowest (0.47) at −0.10 eV."]}, "run_times": {"this_property": ["Our DFT code, r²SCAN single point with density of states (12 atoms, 9×9×9 k-mesh, 17×17×17 k-mesh for the density of states, spin-polarised): 9.7 min on 16 vCPUs (Intel Xeon)."]}}